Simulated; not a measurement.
{"formula": "BaNi6Ga12", "space_group": "R-3m", "property": "orbital make-up of the electronic states", "method": {"name": "r²SCAN, with Löwdin's projections of the states", "program": "our DFT code", "known_error": "In our tests on 61 crystals, our DFT code and VASP agreed within 0.05 eV on a centre and 1 point on a share nine times in ten, but another choice of orbitals often changes a share by 10 to 60% of itself, and typically moves a centre by 0.1 eV, or by 0.3 for an early metal's d and 0.7 for a metal's p."}, "notes": ["Our DFT code projects the states on free atoms' orbitals, made orthogonal by Löwdin's method, and our own script averages over energy, so counts and shares are approximate.", "A shell's centre is the mean energy of the middle 80% of its filled states, over all its element's atoms, and its marks are the means around their 10% and 90% points. Its count includes its share of the bonds, so a formally empty shell has one too.", "Energies are from the Fermi level, and states are counted down to −12 eV, or −17 for Ba 5p, Ga 4s and Ga 4p. A shell may have gaps between its marks, so its centre is a mean and needn't be a level. Weight in a distant band can pull a mark far out, and the centre too.", "Densities of states are of both spins, and are converged to about 5%, except beside narrow peaks and in dips. Those at the Fermi level are averaged over about 0.1 eV, so beside a steep edge they take in its tail.", "The rest of the states lies in shells that aren't named, such as most elements' outer s, or in no orbital, as between the atoms. Most metals' empty p shells aren't projected on, so their neighbours' counts and shares take in part of that weight.", "The empty d shell of Ba is projected on for the shares, and not for the counts.", "The d shell of Ba is wide enough to take in part of the neighbours' states, so its weight at the Fermi level can be too high.", "These states are calculated without spin–orbit coupling, which would split Ba 5p."], "values": {"filled_shells": {"Ba 5p": {"electrons_per_atom": 5.9, "centre_eV": -14.02, "lower_mark_eV": -14.2, "upper_mark_eV": -12.5}, "Ni 3d": {"electrons_per_atom": 8.9, "centre_eV": -2.46, "lower_mark_eV": -3.8, "upper_mark_eV": -1.5}, "Ga 4s": {"electrons_per_atom": 1.1, "centre_eV": -6.81, "lower_mark_eV": -10.3, "upper_mark_eV": -2.6}, "Ga 4p": {"electrons_per_atom": 2.2, "centre_eV": -4.16, "lower_mark_eV": -9.1, "upper_mark_eV": -1.0}}, "states_at_the_fermi_level_per_eV_per_atom": 0.32, "mean_states_per_eV_per_atom_in_ranges_from_the_fermi_level": {"−1.5 to 0 eV": 0.35, "−0.3 to 0 eV": 0.24, "0 to 0.3 eV": 0.43, "0 to 1.5 eV": 0.35}, "shares_at_the_fermi_level_percent": {"Ga 4p": 40, "Ni 3d": 38, "Ga 4s": 13, "Ba 5d": 4, "the rest": 5}, "states_at_the_fermi_level_per_eV_per_atom_of_its_element": {"Ba 5d": 0.25, "Ni 3d": 0.39, "Ga 4s": 0.068, "Ga 4p": 0.2}}, "structure": {"cell": {"a": 10.972, "c": 8.49}, "sites": [["Ba", "3a", 0, 0, 0], ["Ni", "18h", 0.1399, 0.8601, 0.5888], ["Ga", "18g", 0.381, 0, 0.5], ["Ga", "18h", 0.0888, 0.9112, 0.3337]], "relaxed_in": "r²SCAN", "starting_structure": "a calculated one from the Alexandria database"}, "ground_state": {"method": "r²SCAN", "program": "our DFT code", "energy_above_hull_meV_per_atom": 96, "magnetic_order": "none"}, "notes_on_the_results": {"notes": ["Within 1.5 eV of the Fermi level the density of states, per eV and atom and averaged over about 0.1 eV, is highest (0.77) at the lower end of that range. Within 1.5 eV of the Fermi level it is lowest (0.21) at −0.15 eV."]}, "run_times": {"this_property": ["Our DFT code, r²SCAN single point with density of states, 2 runs (19 atoms, 6×6×6 k-mesh, 11×11×11 k-mesh for the density of states): 42 to 96 s each on 16 vCPUs (Intel Xeon).", "Of these, the runs added for the analysis of the shells (methods run: r²SCAN) used 26 vCPU-minutes.", "Of these, the runs added for the analysis of the Fermi level (methods run: r²SCAN) used 11 vCPU-minutes.", "A calculation may also rest on runs that weren't added for it."]}}